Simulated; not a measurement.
{"formula": "Nb4WSi3", "space_group": "I4/mcm", "property": "optical response and colour of a metal", "method": {"name": "r²SCAN", "program": "dft", "known_error": "In our tests on 21 metals, its reflectance near 633 nm missed the measured one by 4 percentage points in the median, but by 19 to 28 in copper, TiN and AuAl₂, and in an earlier test by 38 in VN."}, "notes": ["The spectrum is that of independent particles, without local fields or spin–orbit coupling. The free electrons' damping isn't calculated, but taken as 0.1 eV. The transitions between bands are smeared by 0.1 eV, and their lifetimes, which would smooth peaks and dips, are left out.", "A reflectance is a flat surface's at normal incidence, and the colour is that of its mirror reflection in daylight. They and ε are means over polarisations. The film is free-standing and has that mean ε, and the sunlight is AM1.5G. The sphere is far smaller than the wavelength, and a value for a range is a mean over photon energy.", "The lowest plasmon is taken as the first energy at which ε₁ rises through zero with an ε₂ under 2, or under 5 if that zero is sharp. The strongest peak of energy loss can lie far higher. Over 8 eV ε₁ often grazes zero, so the plasmon can be many eV wide, and another zero could have counted. Its energy hasn't been tested against measurement."], "values": {"unscreened_plasma_energy_of_free_electrons_eV": 3.1, "least_unscreened_plasma_energy_over_polarisations_eV": 2.89, "polarisation_of_plasmon_and_onset": "along c", "lowest_plasmon_eV": 20.9, "interband_onset_eV": null, "reflectance_percent": {"450 nm": 52, "550 nm": 54, "633 nm": 58, "650 nm": 59}, "permittivity_at_633_nm": {"ε1": -0.43, "ε2": 27}, "interband_ε2": {"0.5 eV": 65, "0.75 eV": 47, "1 eV": 41, "1.25 eV": 31, "1.5 eV": 33, "2 eV": 25, "3 eV": 18, "5 eV": 12}, "plasmonic_quality_−ε1/ε2_at_633_nm": 0.02, "colour_CIELAB": {"L*": 79, "a*": 2, "b*": 3, "C*": 3}, "sunlight_absorbed_by_an_opaque_piece_percent": 42, "daylight_through_a_10_nm_film_percent": 19, "width_of_hyperbolic_range_eV": 0.0, "absorption_of_a_small_sphere_in_water_um2_per_um3": {"400 to 700 nm": 12, "700 to 1350 nm": 3.9}, "mean_interband_ε2_from_800_to_2500_nm": 41}, "structure": {"cell": {"a": 9.948, "c": 5.053}, "sites": [["Nb", "16k", 0.0779, 0.2206, 0], ["W", "4b", 0, 0.5, 0.25], ["Si", "4a", 0, 0, 0.25], ["Si", "8h", 0.1617, 0.6617, 0]], "relaxed_in": "r²SCAN", "starting_structure": "a calculated one, made by putting other elements into a structure from the Materials Project or the Crystallography Open Database and relaxing it with the learned potential PET-OMat"}, "ground_state": {"method": "r²SCAN", "program": "dft", "energy_above_hull_meV_per_atom": 0, "magnetic_order": "none"}, "notes_on_the_results": {"notes": ["The free electrons' plasma energy is 3.10 eV (2.9 across c and 3.5 along c). The plasmon is given for light polarised along c, where the crystal conducts best. That polarisation's ε₁ first rises through zero at 1.29 eV, but with an ε₂ of 29 that is too damped to count as a plasmon. The lowest zero that is sharp, or has little loss, is the plasmon at 20.90 eV.", "Up to 8 eV, the mean ε₂ of the transitions between bands has a local peak of 11 at 7.1 eV. For light polarised along c, the ε₂ of the transitions between bands is already over 1 at 0.3 eV, the lowest energy that is looked at, so no onset is given. A clear window, in which it stays under 1 just above the plasmon, is looked for only where the plasmon lies under 5 eV.", "At 633 nm, by axis, ε is −1.5 + 28i across c and 1.7 + 25i along c. Depending on the polarisation, it reflects 60% across c and 56% along c, a contrast of 4 points.", "The absorption of a small sphere of it in water has no strong, clear peak between 0.5 and 5 eV, but rises to 41 μm² per μm³ by 5 eV. The sphere's plasmon needs ε₁ near −3.5 and a small ε₂.", "From 3.39 eV to 4.03 eV, ε₁ is negative for one polarisation and positive for another, and that is the widest of several such stretches. But to count as hyperbolic it has to be larger in size than ε₂ in both, and no such range is 0.05 eV wide. Within that stretch it comes nearest at 3.80 eV, where ε is 0.97 + 14i across c and −1.5 + 16i along c."]}, "run_times": {"this_property": ["r²SCAN single point with independent-particle optics (16 atoms, 320 k-points, 80-point k-mesh for the optics, 206 bands, k·p interpolation between the k-points): 2.0 min on 4 vCPUs (AMD EPYC)."]}}